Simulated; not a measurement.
{"formula": "Ba4La2RuSbO12", "space_group": "C2/m", "property": "magnetic ordering temperature, exchange couplings and magnons", "method": {"name": "r²SCAN fit to collinear orders' energies, with a classical Monte Carlo", "program": "The DFT code and UppASD 6.0.2", "known_error": "On insulators in our tests, it came within a quarter of the measured ordering temperature for 8 of 17, and was mostly too high."}, "notes": ["These values belong to the calculated collinear order, which may well not be the real one, and another order would have others.", "The couplings are from the energies of collinear orders, with the relaxed crystal held. 10 runs were made, in cells of up to 40 atoms. The k-meshes have 16 points.", "The model leaves out anisotropy, which can hold a collinear order against a small gain.", "The Curie–Weiss temperature is much rougher than an ordering temperature, and can have the wrong sign where couplings compete.", "A coupling's neighbours are the number of such pairs that an atom of its first site has, on average.", "With the same couplings, quantum spins S would have mean-field and Curie–Weiss temperatures (S + 1)/S times as large as these classical ones.", "The values leave out spin–orbit coupling.", "The remaining notes are on the crystal's structure and ground state.", "The magnetic orders were compared without spin–orbit coupling, which is strong on Ru, and can change which is lowest.", "r²SCAN can choose the wrong magnetic order, or give one to a crystal that really has none."], "caution": "Some of these results are doubtful; see the notes after them.", "structure": {"cell": {"a": 10.494, "b": 6.062, "c": 10.58, "beta": 108.97}, "sites": [["Ba", "4i", 0.1222, 0, 0.371], ["Ba", "4i", 0.3707, 0, 0.1155], ["La", "4i", 0.2511, 0, 0.7482], ["Ru", "2a", 0, 0, 0], ["Sb", "2d", 0, 0.5, 0.5], ["O", "4i", 0.0932, 0, 0.8659], ["O", "4i", 0.4212, 0, 0.6479], ["O", "8j", 0.1245, 0.2279, 0.1009], ["O", "8j", 0.131, 0.2678, 0.5952]], "relaxed_in": "r²SCAN", "starting_structure": "a calculated one from the Materials Project"}, "values": {"neel_temperature_K": null, "mean_field_temperature_K": null, "curie_weiss_temperature_K": -103, "model_keeps_the_order": false, "magnon_bandwidth_meV": null, "mean_spins_with_what_they_induce_μB": {"Ru": 3.0}, "chief_couplings": [{"pair": "Ru–Ru", "distance_Å": 6.06, "neighbours": 6, "spins": "67% opposed", "J_meV": -4.42}]}, "ground_state": {"method": "r²SCAN", "program": "dft", "energy_above_hull_meV_per_atom": 0, "magnetic_order": "antiferromagnetic"}, "notes_on_the_results": {"notes": ["They are fitted to E = −Σ J e·e over pairs of unit vectors, so a positive J favours parallel spins. There are 3 couplings, out to 10.6 Å, which take in those of longer bonds. Of the couplings, 1 is too small to tell from none, and taken as none. The fit misses the energies by 0.02 meV per spin, where those energies span 18 meV per spin.", "All of one atom's couplings add up to: Ru +9.30 meV. In such a sum each counts as positive where it favours this order. In the model, parallel spins lie 18 meV per spin above this order, with the structure held.", "Cooled in UppASD, the model ends in a spiral or canted state, 2.0 meV per spin below this order. That gain is 29.8% of the cooled state's energy. In that state the Ru–Ru pairs at 6.06 Å that are parallel in this order have a mean cosine of −0.50, and the Ru–Ru pairs at 6.06 Å that are opposed in this order have a mean cosine of −0.50.", "In a classical Monte Carlo (UppASD) the cooled state orders at 16 K, against 51 K in mean field. Since that state isn't the collinear order that was calculated, neither of its temperatures is given as a value. In one direction its order has next to no stiffness, since its layers or chains are hardly coupled or since couplings cancel, and a lone layer or chain of such spins never quite orders. So the Monte Carlo's figure is only an estimate: the temperature at which the order spreads across the finite sample that was simulated, or across one of its layers. Whether and where the real crystal orders would depend on its anisotropy and on quantum fluctuations, which are left out.", "The remaining notes are on the crystal's structure and ground state.", "The crystal's relaxation began in space group P-1 with 20 atoms in the primitive cell, and ended within 0.03 Å of the higher symmetry of space group C2/m.", "A non-collinear magnetic order, of which none was calculated, is likely to be lower.", "Without a U, the gap in r²SCAN of a compound with moments on an open d shell can be several times too narrow."]}, "run_times": {"this_property": ["r²SCAN single point, 10 runs (40 atoms, 16 k-points, spin-polarised): 16 to 23 s each on 16 vCPUs (AMD EPYC), summing to 3.1 min.", "UppASD, classical Heisenberg Monte Carlo temperature scan with the model's ground state (2 spins and 6 couplings per cell, supercells of some thousands of spins): 59 s on 16 vCPUs (AMD EPYC).", "Together these used 65 vCPU-minutes."]}}